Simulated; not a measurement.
{"formula": "La6Zn5Ge", "space_group": "Cmmm", "property": "relaxed structure and formation energy", "method": {"name": "r²SCAN", "program": "dft", "known_error": "On alloys and other crystals with few anions or none in our tests, it missed measured formation enthalpies by 0.05 eV per atom and volumes by 1.5% on average. Its competing phases and elements may have used any of our builds. Put on one zero, their energies agreed within 0.13 meV per atom in nine of ten, but about one magnetic run in fifty ended in another state."}, "notes": ["A learned potential took the relaxation's first steps, and DFT finished it. No distortion of lower symmetry was looked for, except any that an order of spins or orbitals brings, so the crystal may be unstable against one.", "The hull is built from a list of measured and predicted phases of these elements, in the same method. Most of those were relaxed by a learned potential and then loosely by DFT, which in a few left the potential's cell as it was.", "The states at the Fermi level are averaged over about 0.1 eV.", "A label such as La1 counts that element's sites, in the structure's order.", "The formation energy is relative to double hcp La, hcp Zn and diamond Ge.", "Our list of phases has no other structure of this formula, so none was compared."], "values": {"formation_energy_eV_per_atom": -0.42, "energy_above_hull_meV_per_atom": 40, "cohesive_energy_eV_per_atom": 3.32, "band_gap_eV": 0.0, "states_at_fermi_level_per_eV_per_atom": 0.93, "unenhanced_sommerfeld_coefficient_mJ_per_K2_per_mol_of_atoms": 2.18, "density_g_per_cm3": 6.44, "volume_Å3_per_atom": 26.49, "magnetic_order": "none", "dimensions_of_bonding": 3, "is_polar": false, "nearest_neighbours_Å": {"La–Zn": 3.15, "La–Ge": 3.2}, "neighbours": {"La1": "2 Ge at 3.20 Å, 6 Zn (2 at 3.29, 2 at 3.32 and 2 at 3.38 Å) and 6 La (1 at 3.61, 4 at 3.72 and 1 at 3.91 Å)", "La2": "7 Zn at 3.15 to 3.28 Å, 1 Ge at 3.22 Å and 6 La at 3.72 to 3.83 Å", "Zn1": "8 La (4 at 3.21 and 4 at 3.29 Å)", "Zn2": "8 La (4 at 3.24, 2 at 3.28 and 2 at 3.32 Å)", "Zn3": "8 La (2 at 3.15, 4 at 3.26 and 2 at 3.38 Å)", "Ge": "8 La (4 at 3.20 and 4 at 3.22 Å) [cube]"}, "shortest_distances_of_other_pairs_Å": {"Zn–Zn": 3.49, "Zn–Ge": 3.76}, "lowest_mixture_of_other_formulas": [{"formula": "LaZn", "space_group": "Pm-3m", "share_of_atoms": 0.722, "formation_energy_eV_per_atom": -0.329, "structure_is_from": "the Materials Project"}, {"formula": "La4Ge3", "space_group": "I-43d", "share_of_atoms": 0.194, "formation_energy_eV_per_atom": -0.974, "structure_is_by_analogy": true}, {"formula": "LaZn2", "space_group": "Imma", "share_of_atoms": 0.083, "formation_energy_eV_per_atom": -0.4, "structure_is_from": "the Materials Project"}], "energy_above_that_mixture_meV_per_atom": 40}, "structure": {"cell": {"a": 5.295, "b": 15.983, "c": 7.513}, "sites": [["La", "4k", 0, 0, 0.2599], ["La", "8n", 0, 0.3367, 0.2495], ["Zn", "2b", 0.5, 0, 0], ["Zn", "4i", 0, 0.1681, 0], ["Zn", "4j", 0, 0.1788, 0.5], ["Ge", "2c", 0.5, 0, 0.5]], "relaxed_in": "r²SCAN", "before_relaxation": {"source": "a calculated one from the Alexandria database", "space_group": "Cmmm", "cell": {"a": 5.299, "b": 15.981, "c": 7.523}, "sites": [["La", "4k", 0, 0, 0.2592], ["La", "8n", 0, 0.3365, 0.2517], ["Zn", "2b", 0.5, 0, 0], ["Zn", "4i", 0, 0.1674, 0], ["Zn", "4j", 0, 0.1758, 0.5], ["Ge", "2c", 0.5, 0, 0.5]]}}, "notes_on_the_results": {"notes": ["The relaxed crystal is itself among the listed phases, one from Alexandria.", "No lower state came from starting with parallel or opposed spins."]}, "run_times": {"relaxation_and_ground_state": ["The learned potential PET-MAD, first guess at the structure, which DFT may not use (12 atoms): 16 s on 4 vCPUs (AMD EPYC).", "r²SCAN single point, 12 runs (12 atoms): from 16 s (120 k-points, light settings) to 1.8 min (120 k-points, spin-polarised, light settings) on 4 vCPUs, summing to 8.9 min.", "r²SCAN single point, 8 runs: from 14 s (12 atoms, 320 k-points) to 44 s (24 atoms, 72 k-points, spin-polarised, light settings) on 16 vCPUs (AMD EPYC), summing to 3.1 min.", "r²SCAN relaxation (12 atoms, 144 k-points, 5 steps): 18 s on 16 vCPUs (AMD EPYC).", "r²SCAN single point with band energies (12 atoms, 144 k-points, bands at 134 k-points): 22 s on 16 vCPUs (AMD EPYC).", "Together these used 96 vCPU-minutes."]}}